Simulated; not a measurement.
{"formula": "RbKNa2Se2", "space_group": "P4mm", "property": "effective masses", "method": {"name": "r²SCAN+rVV10 without spin–orbit coupling or phonons, as the bare bands' conductivity masses, averaged over each edge's carriers at 300 K", "program": "The DFT code and BoltzTraP2 26.3.1", "known_error": "In our tests against HSE06 with spin–orbit coupling, r²SCAN's mean masses were 8% off for the electrons of 12 semiconductors and 13% off for the holes of nine, which were mostly too light."}, "notes": ["A carrier's mass is the harmonic mean over directions.", "The distance to the next band is the least at one k-point, among the states within 0.1 eV of the edge.", "Spin–orbit coupling splits a degenerate valence top, and can make the holes' density-of-states mass lighter.", "The remaining notes are on the crystal's structure and ground state.", "The gap in r²SCAN+rVV10 is typically 20 to 30% too narrow, by our tests."], "values": {"electron_mass_mₑ": 0.27, "electron_masses_by_direction_mₑ": {"in the ab plane": 0.28, "along c": 0.27}, "electron_density_of_states_mass_mₑ": 0.27, "effective_density_of_conduction_states_at_300_K_per_cm3": 3.5e+18, "conduction_bottom_at": "Γ", "distance_to_the_next_conduction_band_eV": 1.45, "hole_mass_mₑ": 2.0, "hole_masses_by_direction_mₑ": {"in the ab plane": 1.4, "along c": 18}, "hole_density_of_states_mass_mₑ": 4.5, "effective_density_of_valence_states_at_300_K_per_cm3": 2.4e+20, "valence_top_at": "Z", "distance_to_the_next_valence_band_eV": 0.0}, "structure": {"cell": {"a": 4.776, "c": 7.732}, "sites": [["Rb", "1a", 0, 0, 0], ["K", "1b", 0.5, 0.5, 0.2994], ["Na", "2c", 0.5, 0, 0.6495], ["Se", "1a", 0, 0, 0.4359], ["Se", "1b", 0.5, 0.5, 0.8644]], "relaxed_in": "r²SCAN+rVV10", "starting_structure": "a calculated one from the Open Quantum Materials Database"}, "ground_state": {"method": "r²SCAN+rVV10", "program": "dft", "energy_above_hull_meV_per_atom": 9, "magnetic_order": "none"}, "notes_on_the_results": {"notes": ["Two bands meet at the valence top, to within 5 meV."]}, "run_times": {"this_property": ["r²SCAN+rVV10 single point with band energies, 3 runs (6 atoms, 75 k-points): from 8 s (bands at 40 k-points) to 12 s (bands at 56 k-points) on 4 vCPUs, summing to 28 s.", "r²SCAN+rVV10 single point with band energies, 4 runs (6 atoms, 75 k-points): from 5 s (bands at 154 k-points) to 13 s (bands at 320 k-points) on 16 vCPUs (Intel Xeon), summing to 35 s.", "BoltzTraP2, band interpolation and Boltzmann transport (6 atoms, 6 bands, 474 irreducible k-points): 14 s on 4 vCPUs (AMD EPYC).", "Together these used 12 vCPU-minutes."]}}